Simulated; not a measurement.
{"formula": "Mg3CdTe4", "space_group": "P-43m", "property": "a dopant's or impurity's charge states, levels and formation energy", "of": {"defect": "interstitial Li"}, "series": ["Guests between the atoms in Mg3CdTe4 (P-43m)", "Li between the atoms in different crystals"], "results": {"r²SCAN+rVV10": {"method": {"name": "r²SCAN+rVV10 supercell at one k-point, searched from several starting structures in PBEsol, corrected for its size, and set against HSE06's band edges, with the energies of the states that are stable or nearly so from a larger supercell of 96 atoms", "program": "VASP 6.6.1 for the supercells and the alignment of the band edges, and our DFT code for the host's permittivities, gap in HSE06 and competing phases, with our own scripts for the search, the relaxations and the size correction", "known_error": "As it's run here, against 10 measured levels of interstitials (all in Si or Ge), this method was 0.08 eV off on average, or 7% of the gap (18% at worst), where guessing mid-gap is 27% off. Any that it didn't find in the gap (2) count as at its edge. That passed our mark. The tests of the method as it's run here weren't blind: the calculation, and our rules for which values count, were refined after results on those cases had been seen, though nothing was fitted to them. Formation energies were checked only for 8 interstitial 3d metals in Si, and were 0.43 eV (16%) from measured ones on average, and mostly too low.", "formation_energies": "They are VASP's, all lowered by 0.02 eV, which is our DFT code's difference from it on single points at a charge of +1, each with its own elements. That is because VASP's PAW files here are lighter."}, "values": {"host_band_gap_in_HSE06_eV": 2.75, "stable_charges": [1], "further_charges_may_be_stable": true, "transition_levels": [], "formation_energy_with_fermi_level_at_valence_band_top_eV": {"+1": -1.17}, "formation_energy_with_fermi_level_in_mid_gap_eV": 0.21, "growth_for_these_energies": {"favours_the_defect": "most", "chemical_potentials_from_elements_at_0_K_eV": {"Li": -1.25}, "in_equilibrium_with": ["elemental Cd", "solid CdTe from the Materials Project", "solid Li₂Te from the Materials Project"]}}, "bader_charges": {"method": "Bader's partition of r²SCAN+rVV10's density in our DFT code, on VASP's structures and spins, in units of e. They are usually much smaller than formal charges.", "by_the_cell's_charge": {"+1": {"guest": 0.88, "nearest_neighbours": [{"element": "Mg", "count": 4, "mean_charge": 1.6, "in_the_perfect_crystal": 1.6}, {"element": "Cd", "count": 2, "mean_charge": 0.61, "in_the_perfect_crystal": 0.62}, {"element": "Te", "count": 4, "mean_charge": -1.41, "in_the_perfect_crystal": -1.36}]}, "−1": {"guest": 0.88, "nearest_neighbours": [{"element": "Cd", "count": 1, "mean_charge": -0.3, "in_the_perfect_crystal": 0.62}, {"element": "Te", "count": 4, "mean_charge": -1.54, "in_the_perfect_crystal": -1.36}]}}}, "second_code": {"method": "Our DFT code repeated the stable states in r²SCAN+rVV10 as single points on VASP's structures and spins, with its own PAW files and its own energies of the elements. It then searched each for a lower electronic state, with the spin free and the atoms held. The structures, the band edges, any change in a larger supercell and any hydrogen-like estimate are taken from the first calculation, so those aren't checked.", "formation_energy_from_the_elements_in_mid_gap": {"VASP_eV": -1.03, "dft_eV": -1.05, "difference_as_percent": -1.8}, "search_by_charge": {"+1": "It found no state more than 0.05 eV lower.", "−1": "It found no state more than 0.05 eV lower."}}}, "HSE06": {"method": {"name": "HSE06 supercell at one k-point, with the atoms relaxed from where r²SCAN+rVV10 left them after a search in PBEsol, and corrected for its size, with r²SCAN+rVV10's changes of energy in a larger supercell of 96 atoms", "program": "Our DFT code, after the semilocal runs in VASP 6.6.1, with our own scripts for the search, the relaxations and the size correction", "known_error": "As it's run here, against 9 measured levels of interstitials (all in Si or Ge), this method was 0.13 eV off on average, or 12% of the gap (28% at worst), where guessing mid-gap is 26% off. Any that it didn't find in the gap (2) count as at its edge. That missed our pass mark, since it lacked over a fifth of the levels. It gave no value for 1 more. The tests of the method as it's run here weren't blind: the calculation, and our rules for which values count, were refined after results on those cases had been seen, though nothing was fitted to them."}, "values": {"host_band_gap_eV": 2.75, "stable_charges": [1], "further_charges_may_be_stable": true, "transition_levels": []}}, "DD-RSH-CAM": {"method": {"name": "DD-RSH-CAM supercell at one k-point, with the atoms relaxed from where r²SCAN+rVV10 left them after a search in PBEsol, and corrected for its size, with r²SCAN+rVV10's changes of energy in a larger supercell of 96 atoms", "program": "Our DFT code, after the semilocal runs in VASP 6.6.1, with our own scripts for the search, the relaxations and the size correction", "known_error": "As it's run here, against 9 measured levels of interstitials (all in Si or Ge), this method was 0.23 eV off on average, or 20% of the gap (54% at worst), and mostly too high, where guessing mid-gap is 26% off. Any that it didn't find in the gap (2) count as at its edge. That missed our pass mark, since it lacked over a fifth of the levels. It gave no value for 1 more. The tests of the method as it's run here weren't blind: the calculation, and our rules for which values count, were refined after results on those cases had been seen, though nothing was fitted to them."}, "values": {"host_band_gap_eV": 3.36, "stable_charges": [1], "further_charges_may_be_stable": true, "transition_levels": []}}}, "agreement": "The functionals r²SCAN+rVV10, HSE06 and DD-RSH-CAM agree that this defect can turn positive (a donor level), and that it is stable at a charge of +1. A level counts here however deep it is, and needn't dope the crystal. Further charges may be stable in each. These results aren't independent: the hybrids start from r²SCAN+rVV10's structures and spins, or from each other's, and try no other charge, and r²SCAN+rVV10 takes HSE06's band edges.", "formation_energy_from_the_elements_in_mid_gap": {"about": "The guest comes from its element at 0 K, and any atom that it replaces returns to its own, so no compound limits their chemical potentials. The Fermi level is in the middle of HSE06's gap, and each method has its own lowest charge there. The elements have r²SCAN's structures and magnetic orders in each method, but for weak moments and moves worth under 0.05 eV, and any change that r²SCAN found in a larger supercell is added in each. Unless it's noted otherwise, the r²SCAN and rev-vdW-DF2 values are VASP's, shifted by our DFT code's difference from it on single points in r²SCAN. The HSE06 value comes from the same code and supercells as its levels, with no dispersion forces. The rev-vdW-DF2 value comes from single points in VASP on r²SCAN's structures and spins, at each charge within 0.5 eV of the lowest in r²SCAN. HSE06's and rev-vdW-DF2's formation energies haven't been checked against measurements.", "r²SCAN+rVV10": {"program": "VASP, shifted towards our DFT code", "charge": 1, "energy_eV": -1.05}, "HSE06": {"program": "our DFT code", "charge": 1, "energy_eV": -0.96, "by_charge_with_fermi_level_at_valence_band_top_eV": {"+1": -2.33}}, "rev-vdW-DF2": {"program": "VASP, shifted towards our DFT code", "charge": 1, "energy_eV": -0.95}, "agreement": {"on_the_sign": "they agree", "spread_eV": 0.1, "spread_as_percent_of_the_mean_size": 10}}, "explaining_quantities": {"about": "These are for the first supercell, and the charges that came out stable, except those whose energy is only an estimate. Each functional relaxes from the last one's structure, and stops once it's predicted to gain under 8 meV more (16 in r²SCAN, after its first step), so distances may be a few hundredths of an Å off its own minimum, or still the last one's. One k-point can split bonds that should be equal, by as much as 6% for a soft centre in a narrow gap, and so a splitting of that size doesn't show a real distortion. A guest's move off its site may be false too. Orbitals are Kohn–Sham ones at the supercell's one k-point, which misses the band edges, and count from that functional's own valence-band top with no correction for the cell's charge, so they aren't transition levels. The nearest atoms needn't all be bonded.", "host_band_edges_on_r²SCAN+rVV10's_structure_with_the_mean_potentials_aligned": {"r²SCAN+rVV10": {"valence_band_top_eV": 0.0, "conduction_band_bottom_eV": 2.4}, "HSE06": {"valence_band_top_eV": -0.29, "conduction_band_bottom_eV": 2.46}}, "host_static_permittivity_in_r²SCAN_principal_values": [7.9, 7.9, 7.9], "r²SCAN+rVV10": {"moments_and_shares": "within VASP's atomic spheres", "by_charge": {"+1": {"no_atom_moved_in_this_functional": true, "nearest_atoms_Å": {"Te": [2.77, 2.78, 2.78, 2.79], "Cd": [3.31, 3.31], "Mg": [3.32, 3.33, 3.34, 3.35]}, "largest_move_of_a_host_atom_Å": 0.11, "the_cell's_moment_μB": 0, "highest_filled_orbital": {"eV": -0.33, "percent_on_the_guest": 0}, "lowest_empty_orbital": {"eV": 3.06, "percent_on_the_guest": 0}}, "-1": {"is_settled": false, "no_atom_moved_in_this_functional": true, "nearest_atoms_Å": {"Te": [2.67, 2.9, 2.91, 2.95], "Cd": [2.77]}, "largest_move_of_a_host_atom_Å": 2.49, "the_cell's_moment_μB": 0, "highest_filled_orbital": {"eV": 1.69, "percent_on_the_guest": 0}, "lowest_empty_orbital": {"eV": 3.22, "percent_on_the_guest": 1}}}}, "HSE06": {"moments_and_shares": "Hirshfeld's and Voronoi's, in our DFT code", "by_charge": {"+1": {"no_atom_moved_in_this_functional": true, "nearest_atoms_Å": {"Te": [2.77, 2.78, 2.78, 2.79], "Cd": [3.31, 3.31], "Mg": [3.32, 3.33, 3.34, 3.35]}, "largest_move_of_a_host_atom_Å": 0.11, "the_cell's_moment_μB": 0, "highest_filled_orbital": {"eV": -0.35, "percent_on_the_guest": 0}, "lowest_empty_orbital": {"eV": 3.51, "percent_on_the_guest": 1}}, "-1": {"is_settled": false, "nearest_atoms_Å": {"Te": [2.65, 2.9, 2.92, 2.94], "Cd": [2.77]}, "largest_move_of_a_host_atom_Å": 2.48, "the_cell's_moment_μB": 0, "highest_filled_orbital": {"eV": 1.82, "percent_on_the_guest": 1}, "lowest_empty_orbital": {"eV": 3.67, "percent_on_the_guest": 1}}}}, "DD-RSH-CAM": {"moments_and_shares": "Hirshfeld's and Voronoi's, in our DFT code", "by_charge": {"+1": {"no_atom_moved_in_this_functional": true, "nearest_atoms_Å": {"Te": [2.77, 2.78, 2.78, 2.79], "Cd": [3.31, 3.31], "Mg": [3.32, 3.33, 3.34, 3.35]}, "largest_move_of_a_host_atom_Å": 0.11, "the_cell's_moment_μB": 0, "highest_filled_orbital": {"eV": -0.36, "percent_on_the_guest": 0}, "lowest_empty_orbital": {"eV": 4.14, "percent_on_the_guest": 1}}, "-1": {"is_settled": false, "nearest_atoms_Å": {"Te": [2.65, 2.91, 2.92, 2.94], "Cd": [2.77]}, "largest_move_of_a_host_atom_Å": 2.47, "the_cell's_moment_μB": 0, "highest_filled_orbital": {"eV": 2.01, "percent_on_the_guest": 1}, "lowest_empty_orbital": {"eV": 4.3, "percent_on_the_guest": 1}}}}}, "structure": {"host": {"relaxed_in": "r²SCAN+rVV10", "relaxed_by": "our DFT code", "cell": {"a": 6.458}, "sites": [["Mg", "3c", 0, 0.5, 0.5], ["Cd", "1a", 0, 0, 0], ["Te", "4e", 0.2529, 0.2529, 0.2529]], "starting_structure": "an ordered model of a disordered alloy, made by putting other elements into a structure from the Materials Project or the Crystallography Open Database and relaxing it with the learned potential PET-OMat"}, "defect_in_r²SCAN+rVV10": {"supercell_vectors_Å": [[6.458, -6.458, 6.458], [6.458, -6.458, -6.458], [6.458, 12.917, 0.0]], "the_16_nearest_atoms_from_the_guest_by_charge_Å": {"+1": [["Te", 1.56, 1.62, -1.61], ["Te", -1.57, -1.63, -1.61], ["Te", 1.56, -1.62, 1.63], ["Te", -1.57, 1.63, 1.63], ["Cd", 3.31, 0.0, 0.0], ["Cd", -3.31, 0.0, 0.01], ["Mg", -0.01, 0.0, -3.32], ["Mg", 0.0, -3.33, 0.01], ["Mg", 0.0, 3.34, 0.01], ["Mg", 0.0, 0.01, 3.35], ["Te", 1.61, -1.65, -4.83], ["Te", -1.61, -4.84, 1.66], ["Te", 1.6, 4.85, 1.66], ["Te", -1.62, 1.66, -4.84], ["Te", 1.61, -4.85, -1.65], ["Te", -1.61, -1.66, 4.85]], "-1, not settled": [["Te", -1.5, 1.58, -1.54], ["Cd", 1.64, -1.58, 1.59], ["Te", -1.5, -1.75, 1.76], ["Te", 1.74, 1.55, 1.74], ["Te", 1.8, -1.74, -1.56], ["Mg", -3.03, -0.14, -3.04], ["Mg", -3.02, 3.1, 0.18], ["Mg", 0.18, 3.13, -3.06], ["Mg", -3.01, -0.16, 3.4], ["Mg", -3.03, -3.39, 0.18], ["Mg", 3.41, 3.07, 0.17], ["Mg", 0.24, -3.38, -3.11], ["Mg", 0.21, 3.09, 3.42], ["Mg", 3.43, -0.16, -3.1], ["Mg", 0.25, -3.34, 3.35], ["Mg", 3.38, -0.14, 3.35]]}}}, "notes": {"on all the methods": ["Charges from +1 to −1 were calculated, in a supercell of 48 atoms whose images lie 11.2 Å apart. There, at one mean-value k-point, away from Γ, VASP relaxed 92 defect structures with PBEsol, and then, with r²SCAN+rVV10, the best at each charge that the defect held. A relaxation stops, often at its first step in the second functional, once it is predicted to gain under 4 meV more in the first or 8 meV in the second (16 after its first step), and that gain is counted. One that runs out of steps may have up to 50 meV left. The size correction (after Kumagai and Oba) uses a static permittivity of 7.9. Of the structures in PBEsol, 72 began from random places, at charges of +1, 0 and −1, and eight of these came to no usable end. An earlier best structure at each such charge was also relaxed further in PBEsol, towards a tolerance of 0.2 meV. Where PBEsol left other forms near the best there, the lowest few were relaxed in r²SCAN+rVV10 too. Last, three in PBEsol began from the best structure of a nearby charge. That stage found no clearly lower state that is counted.", "At a charge of −1 the defect has more electrons than its kind usually holds. The extra electrons may be trapped on the host's atoms beside it, and no run shows whether they would be lower if trapped far away.", "Only its likeliest places and some random ones were calculated, so a lower one may have been missed.", "A guest that takes a host atom's site, and leaves that atom between the others, can count as this defect too, but the search often misses such forms. The values aren't compared with those of the two as separate defects, which may cost less.", "At a charge of −1 it has in effect taken one Cd's site in the first supercell, so the atom without a site is the host's.", "Only the nearest neighbours are listed, so longer bonds may be left out.", "Every value leaves out spin–orbit coupling, which in r²SCAN+rVV10 narrows the host's gap by 0.26 eV (11%).", "The host was relaxed with its symmetry kept. On a coarser k-mesh that both codes took, VASP's gap with the supercell's PAW files differs from our DFT code's in HSE06 by −0.081 eV (−3.0%), and in DD-RSH-CAM by −0.085 eV (−2.5%). The conduction-band bottom is set by our DFT code's gap, so depths below it from VASP's cells would change by as much against VASP's own.", "DD-RSH-CAM's share of exact exchange comes from the electronic permittivity in r²SCAN, and wasn't made self-consistent. Fitted to the screening in the random-phase approximation on r²SCAN's bands, its inverse range is 1.11 Å⁻¹.", "The search can still miss a lower structure. In 91 settled defects of a random sample, twelve further random starting structures at each charge that they held lowered the least energy at some Fermi level by over 0.1 eV in 11, in r²SCAN's first supercell. The median of those falls was 0.4 eV (17% of the gap), and the largest 1.9 eV. Counting unstable charges too, 27 of 424 states fell by over 0.1 eV. This record's search had one more round than was tested there, and how often that still misses a structure wasn't measured.", "To scale any error here, 0.1 eV is 3.6% of this crystal's gap in HSE06. The tests and other runs of ours that the methods' notes cite mostly used earlier builds of the programs."], "on r²SCAN+rVV10": ["Aligned by the mean electrostatic potential, HSE06's valence-band top lies 0.29 eV below r²SCAN+rVV10's, and its conduction-band bottom 0.06 eV above r²SCAN+rVV10's, whose gap is 2.40 eV with the supercell's settings. Unless it is said below, a deep level stays put while those edges move, so its depth changes by that edge's shift.", "With r²SCAN+rVV10, VASP also relaxed the states that are stable or nearly so in a larger supercell, of 96 atoms whose images lie 15.8 Å apart, and corrected them likewise. That changed their energies by −0.01 eV at +1, −0.03 eV at 0 and −0.08 eV at −1. The results include those changes, while the structures are the first cell's. Any other charge takes the change of the nearest one that was repeated. Counting from the valence-band top, the first cell alone gave (+1/−1) at 2.59 eV. Not all of that is settled.", "At a charge of +1, it has 4 Te at 2.78 Å, 2 Cd at 3.31 Å and 4 Mg at 3.32 to 3.35 Å. At a charge of −1, it has 4 Te at 2.67 to 2.95 Å and 1 Cd at 2.77 Å, and one Cd atom has moved 2.5 Å away from it.", "These energies put the crystal 1 meV per atom above its competing phases of other formulas, which is within the functional's error, so it is taken as level with them, which narrows the chemical potentials' range or fixes them. From its element at 0 K, whatever else that would form, it costs 1.25 eV less.", "A charge more negative than 0 would be unusual for this defect, and isn't counted. Whether a charge more negative than +1 is stable isn't known, since that turns on an energy that this method can't give.", "These numbers aren't settled, and are only for information. With the Fermi level at the valence-band top, the formation energy came out at 3.94 eV at a charge of −1. Counted from the valence-band top, the runs put the level (+1/−1) at 2.56 eV.", "With the Fermi level less than 1.17 eV above the valence-band top its energy is below zero, so it would form until it had pushed the Fermi level back.", "HSE06 often makes so wide a gap too narrow, by a few tenths of an eV or, in the widest, by over 2 eV, so levels may lie further from one edge or both than is given, and one just inside the true gap may be missed. The edges' error also passes into the formation energies of charged states, and of those with a shallow or localised carrier.", "The chemical potentials rest on energies at 0 K in r²SCAN+rVV10, by our DFT code, of the elements, the host and any competing phases, each relaxed within its symmetry and searched for lower magnetic states in small cells. Those phases were picked from lists of known and predicted crystals by earlier calculations and learned potentials' estimates, so one may have been missed. Unmeasured cells that seem to be only the host with a little of the guest weren't counted."], "on HSE06": ["Our DFT code then relaxed the perfect cell and three of the defect's structures in HSE06, on the same lattice but without dispersion forces. The perfect cell's atoms hardly moved. The valence-band top and the gap of 2.75 eV are HSE06's by our DFT code for the crystal's own cell, whose atoms were relaxed likewise, but on a k-mesh and with its symmetry kept. That hardly changed the gap.", "The study in r²SCAN has these doubts. A charge more negative than 0 would be unusual for this defect, and isn't counted. Whether a charge more negative than +1 is stable isn't known, since that turns on an energy that this method can't give. The hybrid started only from its structures, so a level beside a charge of −1 isn't settled here either.", "At each structure's end our DFT code searched for a lower electronic state, with the net spin free. The atoms were held in that search, so it can miss a state that is lower only once they have moved. For the states that count it found none more than 0.03 eV lower.", "With r²SCAN+rVV10, VASP also relaxed the states that are stable or nearly so in a larger supercell, of 96 atoms whose images lie 15.8 Å apart, and corrected them likewise. That changed their energies by −0.01 eV at +1, −0.03 eV at 0 and −0.08 eV at −1. HSE06 wasn't run in that cell, and its energies at those charges are given the same changes. Any other charge takes the change of the nearest one that was repeated.", "As the Fermi level rises through the gap, the defect's charge seems to go from +1 to −1. (+1/−1) isn't settled, and came out 2.61 eV above the valence-band top and 0.15 eV below the conduction-band bottom. It takes more than one electron at once (negative U), and there the charge 0 lies 0.10 eV higher by a hydrogen-like estimate.", "Counting from the valence-band top, the study from r²SCAN+rVV10's energies, in the same gap, has (+1/−1) at 2.56 eV. Not all of that study's levels are settled.", "At a charge of +1, it has 4 Te at 2.78 Å, 2 Cd at 3.31 Å and 4 Mg at 3.32 to 3.35 Å. At a charge of −1, it has 4 Te at 2.65 to 2.94 Å and 1 Cd at 2.77 Å, and one Cd atom has moved 2.5 Å away from it.", "The defect's own relaxation in HSE06 gained 0.00 eV at +1, 0.00 eV at 0 and 0.01 eV at −1.", "HSE06 often makes so wide a gap too narrow, by a few tenths of an eV or, in the widest, by over 2 eV, so levels may lie further from one edge or both than is given, and one just inside the true gap may be missed."], "on DD-RSH-CAM": ["Our DFT code then relaxed the perfect cell and three of the defect's structures in DD-RSH-CAM, on the same lattice but without dispersion forces. The perfect cell's atoms moved by up to 0.01 Å, which gained 0.00 eV, and the defect's structures were given the same moves beforehand. The valence-band top and the gap of 3.36 eV are DD-RSH-CAM's by our DFT code for the crystal's own cell, whose atoms were relaxed likewise, but on a k-mesh and with its symmetry kept. That narrowed the gap by 0.01 eV. DD-RSH-CAM's share of exact exchange falls from 100% at short range to 18% at long range, which is the inverse of the crystal's electronic permittivity, and is half way between at 0.4 Å.", "The study in r²SCAN has these doubts. A charge more negative than 0 would be unusual for this defect, and isn't counted. Whether a charge more negative than +1 is stable isn't known, since that turns on an energy that this method can't give. The hybrid started only from its structures, so a level beside a charge of −1 isn't settled here either.", "At each structure's end our DFT code searched for a lower electronic state, with the net spin free. The atoms were held in that search, so it can miss a state that is lower only once they have moved. For the states that count it found none more than 0.03 eV lower.", "With r²SCAN+rVV10, VASP also relaxed the states that are stable or nearly so in a larger supercell, of 96 atoms whose images lie 15.8 Å apart, and corrected them likewise. That changed their energies by −0.01 eV at +1, −0.03 eV at 0 and −0.08 eV at −1. DD-RSH-CAM wasn't run in that cell, and its energies at those charges are given the same changes. Any other charge takes the change of the nearest one that was repeated.", "As the Fermi level rises through the gap, the defect's charge seems to go from +1 to −1. (+1/−1) isn't settled, and came out 3.01 eV above the valence-band top and 0.34 eV below the conduction-band bottom. It takes more than one electron at once (negative U), and there the charge 0 lies 0.30 eV higher by a hydrogen-like estimate.", "Counting from the valence-band top, the study from r²SCAN+rVV10's energies, in HSE06's gap of 2.8 eV, has (+1/−1) at 2.56 eV. That puts (+1/−1) 0.20 eV below HSE06's conduction-band bottom. Not all of that study's levels are settled.", "At a charge of +1, it has 4 Te at 2.78 Å, 2 Cd at 3.31 Å and 4 Mg at 3.33 Å. At a charge of −1, it has 4 Te at 2.65 to 2.94 Å and 1 Cd at 2.77 Å, and one Cd atom has moved 2.5 Å away from it.", "The defect's own relaxation in DD-RSH-CAM gained 0.00 eV at +1, 0.01 eV at 0 and 0.01 eV at −1."]}, "run_times": ["HSE06 single point, with a search for lower states, in our DFT code (48 atoms): 327 s on 8 vCPUs (Intel Xeon).", "HSE06 relaxation, with a search for lower states, in our DFT code, 4 runs (48 to 49 atoms): 208 to 427 s each on 8 vCPUs (AMD EPYC, Intel Xeon).", "HSE06 band edges of the host in our DFT code (8 atoms): 6 s on 16 vCPUs (AMD EPYC).", "HSE06 relaxation of the host's own cell in our DFT code (8 atoms): 12 s on 8 vCPUs (Intel Xeon).", "HSE06 band edges of the host in our DFT code (8 atoms): 13 s on 8 vCPUs (Intel Xeon).", "DD-RSH-CAM single point, with a search for lower states, in our DFT code (48 atoms): 437 s on 8 vCPUs (Intel Xeon).", "DD-RSH-CAM relaxation, with a search for lower states, in our DFT code, 4 runs (48 to 49 atoms): 284 to 743 s each on 8 vCPUs (AMD EPYC, Intel Xeon).", "DD-RSH-CAM band edges of the host in our DFT code (8 atoms): 9 s on 16 vCPUs (AMD EPYC).", "DD-RSH-CAM relaxation of the host's own cell in our DFT code (8 atoms): 51 s on 8 vCPUs (Intel Xeon).", "DD-RSH-CAM band edges of the host in our DFT code (8 atoms): 52 s on 8 vCPUs (Intel Xeon).", "HSE06 single point of a reference in our DFT code (1 atoms): 7 s on 8 vCPUs (AMD EPYC).", "r²SCAN+rVV10 single point, with a search for lower states, in our DFT code, 3 runs (48 to 49 atoms): 69 to 169 s each on 8 vCPUs (Intel Xeon).", "r²SCAN+rVV10 single point of a reference in our DFT code (1 atoms): 3 s on 8 vCPUs (AMD EPYC).", "G₀W₀ of the host in our DFT code (8 atoms): 9 s on 16 vCPUs (AMD EPYC).", "G₀W₀ of a doped supercell in our DFT code, 2 runs (49 atoms): 255 to 321 s each on 16 vCPUs (AMD EPYC, Intel Xeon)."]}